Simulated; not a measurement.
{"formula": "Sr5AuZn4", "space_group": "P4/mmm", "property": "optical response and colour of a metal", "method": {"name": "r²SCAN", "program": "dft", "known_error": "In our tests on 21 metals, its reflectance near 633 nm missed the measured one by 4 percentage points in the median, but by 19 to 28 in copper, TiN and AuAl₂, and in an earlier test by 38 in VN."}, "notes": ["The spectrum is that of independent particles, without local fields or spin–orbit coupling. The free electrons' damping isn't calculated, but taken as 0.1 eV. The transitions between bands are smeared by 0.1 eV, and their lifetimes, which would smooth peaks and dips, are left out.", "A reflectance is a flat surface's at normal incidence, and the colour is that of its mirror reflection in daylight. They and ε are means over polarisations. The film is free-standing and has that mean ε, and the sunlight is AM1.5G. The sphere is far smaller than the wavelength, and a value for a range is a mean over photon energy.", "The lowest plasmon is taken as the first energy at which ε₁ rises through zero with an ε₂ under 2, or under 5 if that zero is sharp. The strongest peak of energy loss can lie far higher."], "values": {"unscreened_plasma_energy_of_free_electrons_eV": 4.69, "least_unscreened_plasma_energy_over_polarisations_eV": 4.45, "polarisation_of_plasmon_and_onset": "none, as they are those of the mean ε", "lowest_plasmon_eV": 6.94, "interband_onset_eV": null, "reflectance_percent": {"450 nm": 52, "550 nm": 59, "633 nm": 56, "650 nm": 56}, "permittivity_at_633_nm": {"ε1": -5.3, "ε2": 9.4}, "interband_ε2": {"0.5 eV": 67, "0.75 eV": 38, "1 eV": 17, "1.25 eV": 11, "1.5 eV": 7.1, "2 eV": 9.2, "3 eV": 4.4, "5 eV": 5.0}, "plasmonic_quality_−ε1/ε2_at_633_nm": 0.56, "colour_CIELAB": {"L*": 81, "a*": -3, "b*": 6, "C*": 7}, "sunlight_absorbed_by_an_opaque_piece_percent": 32, "daylight_through_a_10_nm_film_percent": 45, "width_of_hyperbolic_range_eV": 0.0, "absorption_of_a_small_sphere_in_water_um2_per_um3": {"400 to 700 nm": 42, "700 to 1350 nm": 6.9}, "mean_interband_ε2_from_800_to_2500_nm": 25}, "structure": {"cell": {"a": 3.865, "c": 19.359}, "sites": [["Sr", "1a", 0, 0, 0], ["Sr", "2g", 0, 0, 0.201], ["Sr", "2g", 0, 0, 0.4033], ["Au", "1d", 0.5, 0.5, 0.5], ["Zn", "2h", 0.5, 0.5, 0.101], ["Zn", "2h", 0.5, 0.5, 0.3]], "relaxed_in": "r²SCAN", "starting_structure": "a calculated one from the Alexandria database"}, "ground_state": {"method": "r²SCAN", "program": "dft", "energy_above_hull_meV_per_atom": 51, "magnetic_order": "none"}, "notes_on_the_results": {"notes": ["The free electrons' plasma energy is 4.69 eV (4.8 across c and 4.5 along c). With the transitions between bands, the lowest plasmon lies at 6.94 eV, where the mean ε₁ rises through zero and ε₂, with the free electrons' part, is 1.7. By axis, the lowest plasmons are: 6.90 eV (a zero at 4.54 eV is too damped) across c and 7.00 eV along c.", "Up to 8 eV, the mean ε₂ of the transitions between bands has local peaks of 9.2 at 2.0 eV, 5.1 at 4.9 eV and 2.4 at 7.4 eV. It is already over 1 at 0.3 eV, the lowest energy that is looked at, so no onset is given. A clear window, in which it stays under 1 just above the plasmon, is looked for only where the plasmon lies under 5 eV.", "At 633 nm, depending on the polarisation, it reflects 55% across c and 59% along c, a contrast of 4 points.", "The absorption of a small sphere of it in water has no strong, clear peak between 0.5 and 5 eV, but rises to 92 μm² per μm³ by 5 eV. The sphere's plasmon needs ε₁ near −3.5 and a small ε₂.", "From 4.55 eV to 4.70 eV, ε₁ is negative for one polarisation and positive for another, and that is the widest of several such stretches. But to count as hyperbolic it has to be larger in size than ε₂ in both, and no such range is 0.05 eV wide. Within that stretch it comes nearest at 4.60 eV, where ε is 0.13 + 4.0i across c and −0.49 + 4.3i along c."]}, "run_times": {"this_property": ["r²SCAN single point with independent-particle optics (10 atoms, 256 k-points, 128-point k-mesh for the optics, 167 bands, k·p interpolation between the k-points): 54 s on 4 vCPUs (AMD EPYC)."]}}